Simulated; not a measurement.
{"formula": "Cs2Ce2US6", "space_group": "C2/m", "property": "magnetic ordering temperature, exchange couplings and magnons", "method": {"name": "r²SCAN linear response, with a classical Monte Carlo", "program": "The DFT code and UppASD 6.0.2", "known_error": "Our tests had too few crystals with such spins to give its error."}, "notes": ["These values belong to the calculated collinear order, which may well not be the real one, and another order would have others.", "Because of the f moments of Ce and U, none of the figures below is given as a value.", "The spins are turned slightly, with all the electrons free to relax, and the energy is mapped on E = −Σ J e·e over pairs of unit vectors, so a positive J favours parallel spins.", "The response is on a k-mesh of 60 points, with 232 empty bands and a smearing of 0.05 eV.", "The Curie–Weiss temperature is much rougher than an ordering temperature, and can have the wrong sign where couplings compete.", "The remaining notes are on the crystal's structure and ground state.", "r²SCAN leaves the 4f electron of trivalent Ce at the Fermi level, which can make an insulator a metal. A partly filled 4f shell has several states in r²SCAN, and a calculation can end in one that is up to 0.1 eV per atom above the lowest.", "A partly filled 5f shell has several states in r²SCAN, and a calculation can end in one that is up to 0.1 eV per atom above the lowest, with another gap and another ranking of the magnetic orders.", "The ground state's moments on uranium are the spins alone, without the orbital moments that spin–orbit coupling brings. The real moments on uranium, and their order, may be quite different, or they may vanish.", "r²SCAN puts the filled 5f levels of uranium too high and the empty ones too low, so the real gap may be much wider than r²SCAN's.", "r²SCAN+rVV10 can choose the wrong magnetic order, or give one to a crystal that really has none."], "caution": "Some of these results are doubtful; see the notes after them.", "values": {"curie_temperature_K": null}, "structure": {"cell": {"a": 7.242, "b": 12.507, "c": 8.483, "beta": 106.92}, "sites": [["Cs", "4g", 0, 0.17, 0], ["Ce", "4h", 0, 0.3337, 0.5], ["U", "2c", 0, 0, 0.5], ["S", "4i", 0.255, 0, 0.3201], ["S", "8j", 0.2203, 0.161, 0.6801]], "relaxed_in": "r²SCAN+rVV10", "starting_structure": "a calculated one from the Alexandria database"}, "ground_state": {"method": "r²SCAN+rVV10", "program": "dft", "energy_above_hull_meV_per_atom": 24, "magnetic_order": "ferromagnetic", "kind_of_order_is_decided_in_this_method": false}, "notes_on_the_results": {"notes": ["In this calculation it is an insulator, with a gap of 0.28 eV. That is judged on a k-mesh, between whose points so narrow a gap may close. Its spins are Ce 1.00 and U 2.00 μB, with what they induce around them. Spin–orbit coupling is left out, and the functional describes the f moments of Ce and U badly, so what follows may be far from the truth.", "The chief couplings in meV, each with the first atom's number of such neighbours: Ce–Ce +0.13 (1 at 4.16 Å), +0.21 (1 at 4.18 Å), +0.09 (1 at 4.18 Å), +0.05 (4 at 7.23 Å); Ce–U +1.17 (2 at 4.18 Å), +0.36 (1 at 4.18 Å); U–U −0.20 (2 at 7.23 Å), +0.05 (2 at 7.23 Å).", "All of one atom's couplings add up to: Ce +3.34, U +5.22 meV. The model fades them out between 7 and 14 Å, and each sum is of the faded ones, though the chief couplings are given whole. Pairs that the crystal's symmetry relates have different couplings in this order, which no Heisenberg model on a rigid lattice would give. One cause may be that the order strains the cell, so that the pairs' lengths differ from those listed by up to 0.02 Å. The couplings are therefore averaged for all but the magnons, and then add up to: Ce +3.34, U +5.22 meV.", "In the model this order is stable against every small turn, so no spiral, canting or other order lies lower.", "In a classical Monte Carlo (UppASD) it orders at 7.9 K, against 16 K in mean field. In one direction its order has next to no stiffness, since its layers or chains are hardly coupled or since couplings cancel, and a lone layer or chain of such spins never quite orders. So the Monte Carlo's figure is only an estimate: the temperature at which the order spreads across the finite sample that was simulated, or across one of its layers. Whether and where the real crystal orders would depend on its anisotropy and on quantum fluctuations, which are left out. The Curie–Weiss temperature is +14 K for these classical spins.", "Magnons, by UppASD's linear spin-wave theory without anisotropy: their band is 11 meV wide, and the stiffness D of ħω = Dq² is 7.3 meV Å², the geometric mean of three principal values that run from 0.64 to 32. That is an exchange stiffness A of 0.03 pJ/m.", "In our tests this response put near neighbours' couplings up to about 4 meV too far in favour of the order that it started from. With couplings as weak as these, that can decide whether the order is stable, and raise its temperature and its magnons' energies and speeds.", "With the same couplings, quantum spins that all had one S would have mean-field and Curie–Weiss temperatures (S + 1)/S times as large as these classical ones. But the model's moments differ in size, and if the real spins do too, no such factor holds.", "The remaining notes are on the crystal's structure and ground state.", "The magnetic order is undecided, since an order that lay near or below parallel spins in rougher runs has no final run on this structure.", "A distortion to a lower symmetry strains the crystal by up to 0.2%, which is averaged out in the structure that is given."]}, "run_times": {"this_property": ["r²SCAN single point (22 atoms, 24 k-points, spin-polarised, light settings): 20 s on 16 vCPUs (Intel Xeon).", "r²SCAN single point with exchange couplings (22 atoms, 60 k-points, spin-polarised): 36 min on 32 vCPUs (Intel Xeon).", "UppASD, classical Heisenberg Monte Carlo temperature scan with the model's ground state and spin waves (6 spins and 270 couplings per cell, supercells of some thousands of spins): 23 s on 16 vCPUs (AMD EPYC).", "Together these used 19 vCPU-hours."]}}